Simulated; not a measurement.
{"formula": "Ca3SnF2", "space_group": "Cmcm", "property": "large polarons", "method": {"name": "r²SCAN, by Fröhlich's model and Feynman's solution of it, from the band masses, the Born charges and the vibrations at Γ", "program": "dft", "known_error": "In our tests on six simple semiconductors and halides, the electrons' coupling lay within 20% of the value that follows from measurements in five (listed by Devreese, arXiv:cond-mat/0004497) and was half of it in CuCl (whose measured phonon we took from memory), and holes, edges of d or f bands and compounds of Pb, Bi or Po weren't tested."}, "notes": ["Spin–orbit coupling is left out. Where an edge is made of the levels of Sn, other than s levels, it can change that carrier's mass severalfold, and the other values change with the mass.", "Masses are in electron masses, at the polar phonons' energy from each band edge, and α is the Fröhlich coupling. The model leaves out short-range forces, which can trap a carrier whatever its α.", "Here k is in the reciprocal vectors of the cell that is given.", "The remaining notes are on the crystal's structure and ground state.", "The gap in r²SCAN is typically 20 to 30% too narrow, by our tests."], "caution": "Some of these results are doubtful; see the notes after them.", "values": {"electron_frohlich_coupling": null, "electron_polaron_binding_meV": null, "electron_polaron_mass_m_e": null, "hole_frohlich_coupling": 2.22, "hole_polaron_binding_meV": 61, "hole_polaron_mass_m_e": 2.8, "mean_longitudinal_polar_phonon_meV": 26}, "structure": {"cell": {"a": 8.976, "b": 11.615, "c": 5.262}, "sites": [["Ca", "4c", 0, 0.1114, 0.25], ["Ca", "8g", 0.2013, 0.3865, 0.25], ["Sn", "4c", 0, 0.6959, 0.25], ["F", "8e", 0.1529, 0, 0]], "relaxed_in": "r²SCAN", "starting_structure": "a calculated one from the Alexandria database"}, "ground_state": {"method": "r²SCAN", "program": "dft", "energy_above_hull_meV_per_atom": 8, "magnetic_order": "none"}, "notes_on_the_results": {"notes": ["ε∞ is 9.12 and ε₀ is 21.6, and 1/ε∞ − 1/ε₀, as a mean over directions, is 0.0644. The longitudinal polar modes that screen most lie between 15 and 45 meV.", "Electrons, at Γ: the conductivity mass is 0.64, and α uses ⟨√m⟩² = 0.94. Summed over the polar modes, α is 1.55, and with a mean phonon of 26 meV the length √(ħ/2mω) is 12.4 Å. The polaron is bound by 41.7 meV, and its mass is 0.95. With the band's anisotropy, the coupling adds to the polaron's mass, to first order, as α = 2.13 would in a round band. By direction and band, the masses run from about 0.26 to 4.1 or more, so one mass stands for them only roughly. None of these numbers for the electrons counts as a value, since in r²SCAN another valley at the zone-boundary point k = (0, 1, 0), or a flat stretch of the band, lies within 0.05 eV of their edge, and the model leaves that out.", "Holes, at Γ: the conductivity mass is 1.1, and α uses ⟨√m⟩² = 2.0. Summed over the polar modes, α is 2.22, and with a mean phonon of 27 meV the length √(ħ/2mω) is 8.3 Å. The polaron is bound by 61.4 meV, and its mass is 2.8. With the band's anisotropy, the coupling adds to the polaron's mass, to first order, as α = 4.43 would in a round band. By direction and band, the masses run from about 0.19 to 18 or more, so one mass stands for them only roughly.", "Each band within 0.12 eV of an edge is calculated out to 0.4 Å⁻¹ from it, and interpolated smoothly between the calculated directions. The conductivity mass is from the carriers' mean squared speed in those bands, by Boltzmann's weights. Their kT is set to two fifths of the phonons' energy, so that a parabolic band's current would be carried at that energy.", "For the coupling and the range of masses, a band is taken as a parabola in each direction, which understates α and the polaron's mass where it flattens further out. Where it doesn't reach the phonons' energy, the parabola is fitted where it comes nearest to that, and is rough. In the coupling, a split-off band counts by its Boltzmann factor at 300 K, or is left out if it's over 0.04 eV away and flat in some direction. A polaron's mass is the conductivity mass times the factor that Feynman's whole solution gives for the ellipsoid that best fits its band.", "With so narrow a calculated gap, ε∞ and a light band's mass can be far off, and the polarons' values with them."]}, "run_times": {"this_property": ["r²SCAN DFPT Γ-point phonons, permittivity and Born charges with their ground state (12 atoms, 90 k-points, 432-point k-mesh for the density and further k-points of its own for the field's response): 98 s on 16 vCPUs (AMD EPYC).", "r²SCAN single point with band energies, 4 runs (12 atoms, 45 k-points): from 11 s (bands at 4 k-points) to 17 s (bands at 30 k-points) on 4 vCPUs (AMD EPYC), summing to 57 s.", "r²SCAN single point with band energies (12 atoms, 45 k-points, bands at 169 k-points): 62 s on 4 vCPUs (Intel Xeon).", "Together these used 34 vCPU-minutes."]}}